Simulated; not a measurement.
{"formula": "K5Mo4O14F", "space_group": "C2/c", "property": "Bader charges", "method": {"name": "r²SCAN, with Bader's analysis of the density", "program": "our DFT code", "known_error": "In our tests on over 100 crystals, our DFT code's and VASP's mean charges of an element differed by 0.01 e in the median, and by about 0.3 e at most, in perchlorates, where our DFT code's match a calculation with all the electrons."}, "notes": ["Sites are numbered by element in the order of the structure's list, and are given only where an element's atoms differ by 0.05 e or more.", "A Bader charge is not an oxidation state: in a salt it's usually smaller, and in an alloy it also counts how the atoms share the space.", "Our own script averages the atoms' charges, and gives any maximum of the density on a bond between two like atoms of a non-metal or metalloid to those atoms.", "The remaining notes are on the crystal's structure and ground state.", "In a wide-gap oxide of Ti, V, Nb, Ta, Mo or W, the gap in r²SCAN is typically 0 to 15% below the measured edge of absorption, by our tests."], "caution": "The crystal's structure or ground state is in some doubt; see the notes after the results.", "values": {"mean_charges_e": {"K": 0.89, "Mo": 2.72, "O": -1.04, "F": -0.78}, "charges_of_unlike_sites_e": {"Mo1": 2.75, "Mo2": 2.68, "O1": -0.99, "O2": -1.2, "O3": -0.99, "O4": -1.03, "O5": -1.01, "O6": -1.01, "O7": -1.03}, "mean_basin_volumes_Å3": {"K": 19.5, "Mo": 10.0, "O": 17.4, "F": 14.3}}, "structure": {"cell": {"a": 17.863, "b": 10.612, "c": 8.487, "beta": 97.93}, "sites": [["K", "4e", 0, 0.0645, 0.25], ["K", "8f", 0.1128, 0.4343, 0.2739], ["K", "8f", 0.2193, 0.1213, 0.1398], ["Mo", "8f", 0.0505, 0.2483, 0.928], ["Mo", "8f", 0.1474, 0.2152, 0.591], ["O", "8f", -0.0015, 0.3176, 0.4308], ["O", "8f", 0.0605, 0.1823, 0.6883], ["O", "8f", 0.0746, 0.0996, 0.0043], ["O", "8f", 0.1373, 0.3278, 0.9456], ["O", "8f", 0.1387, 0.1659, 0.3936], ["O", "8f", 0.168, 0.3757, 0.5966], ["O", "8f", 0.2233, 0.1373, 0.7014], ["F", "4e", 0, 0.6115, 0.25]], "relaxed_in": "r²SCAN", "starting_structure": "a measured one from the Crystallography Open Database"}, "ground_state": {"method": "r²SCAN", "program": "our DFT code", "energy_above_hull_meV_per_atom": 2, "magnetic_order": "none"}, "notes_on_the_results": {"notes": ["The remaining notes are on the crystal's structure and ground state.", "The crystal's relaxation moved far from the starting structure."]}, "run_times": {"this_property": ["Our DFT code, r²SCAN single point with Bader charges (48 atoms, 50 k-points): 49 s on 16 vCPUs (Intel Xeon)."]}}